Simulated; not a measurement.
{"formula": "NiAuSn2", "space_group": "Pmmn", "property": "Mössbauer parameters", "of": {"nucleus": "119Sn"}, "method": {"name": "r²SCAN", "program": "dft", "known_error": "In our tests its isomer shifts missed 27 measured ones by 0.12 mm/s on average, and its splittings were typically a quarter off, and too large for tin(II)."}, "notes": ["The parameters are for atoms at rest. Velocities are for the γ ray of 23.87 keV. The splitting has the sign of eQVzz, for the excited level's tabulated quadrupole moment Q of −132 mb (Stone, IAEA, INDC(NDS)-0833, 2021). A site's number counts its element's sites in the structure's order.", "The isomer shift is against CaSnO₃ or SnO₂, from the density at the nucleus by a straight line that is fitted to the measured shifts of 27 sites. How well it ranks similar crystals hasn't been tested.", "Spin–orbit coupling is left out, which can move the gradients at and beside Au and Sn. In our tests it moved some heavy elements' by next to nothing, and Bi's in Bi₂Se₃ by over half."], "values": {"sites": {"Sn1": {"isomer_shift_mm_per_s": 1.84, "quadrupole_splitting_mm_per_s": -0.48, "Vzz_1e21_V_per_m2": 5.29, "asymmetry": 0.75, "Vzz_axis": "along a"}, "Sn2": {"isomer_shift_mm_per_s": 2.2, "quadrupole_splitting_mm_per_s": -1.26, "Vzz_1e21_V_per_m2": 14.2, "asymmetry": 0.66, "Vzz_axis": "along b"}}, "mean_isomer_shift_mm_per_s": 2.02}, "structure": {"origin_choice": 2, "cell": {"a": 3.981, "b": 4.488, "c": 8.971}, "sites": [["Ni", "2a", 0.25, 0.25, 0.1667], ["Au", "2b", 0.25, 0.75, 0.3355], ["Sn", "2b", 0.25, 0.75, 0.0227], ["Sn", "2b", 0.25, 0.75, 0.6403]], "relaxed_in": "r²SCAN", "starting_structure": "a calculated one from the Alexandria database"}, "ground_state": {"method": "r²SCAN", "program": "dft", "energy_above_hull_meV_per_atom": 76, "magnetic_order": "none"}, "notes_on_the_results": {"notes": ["By Löwdin's projections, Sn1's valence shell holds 1.44 s and 2.74 p electrons, of which the p orbital along the axis of Vzz holds 0.84 electrons, and the two across it 0.95 each on average; Sn2's valence shell holds 1.67 s and 2.69 p electrons, of which the p orbital along the axis of Vzz holds 0.84 electrons, and the two across it 0.92 each on average. These counts move charge from anions to cations, so they compare only between sites with like neighbours, and to about 0.03 electron. In our tests an imbalance of under 0.2 electron followed the gradient poorly. In a few test crystals an s electron was worth about +3.6 mm/s of shift, and a p electron −0.4.", "The remaining notes are on the crystal's structure and ground state.", "The crystal lies 76 meV per atom above another structure of this formula, one from the Materials Project in space group P-3m1."]}, "run_times": {"this_property": ["r²SCAN single point with electric field gradients, 2 runs (8 atoms): 8 s (1,100 k-points) and 34 s (2,520 k-points) on 16 vCPUs.", "r²SCAN single point (8 atoms, 540 k-points): 59 s on 4 vCPUs (Intel Xeon).", "Together these used 15 vCPU-minutes."]}}